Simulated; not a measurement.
{"formula": "CsRh(SeO4)2", "space_group": "P-3", "property": "spin–orbit splittings at the band edges", "method": {"name": "r²SCAN with spin–orbit coupling", "program": "dft", "known_error": "In our tests on 11 semiconductors with no atom heavier than tellurium, r²SCAN's split-off energies were typically 5% under the measured ones (in Carrier and Wei, arXiv:cond-mat/0403409), while its gaps are usually too narrow, and its spin splittings have had only one test against measurement (Sakano et al., arXiv:1205.3005)."}, "notes": ["The bands, and so the gap, were made self-consistent with spin–orbit coupling, with no atom moved.", "The crystal has an inversion, which with time reversal keeps every level twofold, so no band's spins are split.", "Coordinates of k are in the reciprocal axes of the conventional cell.", "The remaining notes are on the crystal's structure and ground state.", "In our tests on compounds of Rh, Ir, Pd, Pt or Au with oxygen or a halogen, the gap in r²SCAN was typically 30 to 50% narrower than HSE06's, which may itself be too wide."], "values": {"r²SCAN_gap_without_the_coupling_eV": 2.21, "r²SCAN_gap_with_the_coupling_eV": 2.21, "valence_top_at": "L", "conduction_bottom_at": "near k = (0.22, 0.14, 0.48)", "valence_spin_splitting_meV": 0, "valence_spin_splitting_coefficient_α_eV_Å": 0, "conduction_spin_splitting_meV": 0, "conduction_spin_splitting_coefficient_α_eV_Å": 0}, "structure": {"cell": {"a": 4.953, "c": 9.198}, "sites": [["Cs", "1a", 0, 0, 0], ["Rh", "1b", 0, 0, 0.5], ["Se", "2d", "1/3", "2/3", 0.3132], ["O", "2d", "1/3", "2/3", 0.1369], ["O", "6g", 0.0206, 0.3353, 0.3674]], "relaxed_in": "r²SCAN", "starting_structure": "a calculated one, made by putting other elements into a structure from the Materials Project or the Crystallography Open Database and relaxing it with the learned potential PET-OMat"}, "ground_state": {"method": "r²SCAN", "program": "dft", "energy_above_hull_meV_per_atom": 0, "magnetic_order": "none"}, "notes_on_the_results": {"notes": ["Without the coupling, neither edge is a threefold level that lies clear of the other bands, so no split-off energy is given."]}, "run_times": {"this_property": ["r²SCAN+SOC single point with band energies (12 atoms, 75 k-points, with a search for the band edges over many further k-points): 16 s on 16 vCPUs (Intel Xeon)."]}}